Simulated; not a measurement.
{"formula": "Mg5Au4Ge", "space_group": "P4/mmm", "property": "plasma frequency and Fermi velocity", "method": {"name": "r²SCAN", "program": "The DFT code and BoltzTraP2 26.3.1", "known_error": "In our tests on 28 metals, its plasma frequencies missed the measured ones by 13% in the median and were mostly too high, most of all in the magnets Fe and FeSn, at 1.7 and 2.6 times the measured."}, "notes": ["BoltzTraP2 interpolated the bands from 14112 irreducible k-points. The sums over the Fermi surface are at 300 K, without spin–orbit coupling. The plasma frequency is Drude's, unscreened. All electrons are taken to have one mean free path λ, which isn't calculated. Correlations that make electrons heavier are left out."], "values": {"plasma_frequency_eV": 8.07, "rms_fermi_velocity_1e5_m_per_s": 12.8, "resistivity_times_mean_free_path_1e-16_ohm_m2": 10.0, "lowest_plasma_frequency_eV": 7.08, "highest_plasma_frequency_eV": 8.53, "resistivity_times_mean_free_path_along_best_axis_1e-16_ohm_m2": 9.08, "resistivity_times_mean_free_path_along_worst_axis_1e-16_ohm_m2": 12.6}, "structure": {"cell": {"a": 3.266, "c": 16.677}, "sites": [["Mg", "1a", 0, 0, 0], ["Mg", "2g", 0, 0, 0.1965], ["Mg", "2g", 0, 0, 0.3925], ["Au", "2h", 0.5, 0.5, 0.0981], ["Au", "2h", 0.5, 0.5, 0.2947], ["Ge", "1d", 0.5, 0.5, 0.5]], "relaxed_in": "r²SCAN", "starting_structure": "a calculated one from the Alexandria database"}, "ground_state": {"method": "r²SCAN", "program": "dft", "energy_above_hull_meV_per_atom": 46, "magnetic_order": "none"}, "notes_on_the_results": {"notes": ["The plasma frequency is 8.53 eV in the ab plane and 7.08 along c, with a root mean square of 8.07. On their own k-mesh, these sums have 0.27 states per eV and atom at the Fermi level.", "The resistivity times λ is 9.08 × 10⁻¹⁶ Ω m² in the ab plane and 12.6 along c, with a harmonic mean of 10.0."]}, "run_times": {"this_property": ["r²SCAN single point with band energies (10 atoms, 288 k-points, bands at 56 k-points): 16 s on 4 vCPUs (AMD EPYC).", "r²SCAN single point with band energies, 26 runs (10 atoms, 288 k-points): from 10 s (bands at 128 k-points) to 87 s (bands at 1,261 k-points) on 16 vCPUs, summing to 11 min.", "BoltzTraP2, band interpolation and Boltzmann transport, 5 runs (10 atoms, 6 bands): from 12 s (128 irreducible k-points) to 30 s (1,890 irreducible k-points) on 4 vCPUs (Intel Xeon), summing to 86 s.", "BoltzTraP2, band interpolation and Boltzmann transport, 2 runs (10 atoms, 6 bands): 2.3 min (5,046 irreducible k-points) and 18 min (14,112 irreducible k-points) on 32 vCPUs.", "Together these used 14 vCPU-hours."]}}